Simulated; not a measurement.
{"formula": "Fe4Co3", "space_group": "C2/m", "property": "magnetic ground state among collinear orders", "method": {"name": "r²SCAN", "program": "dft", "known_error": "On metals of V to Ni other than oxides and halides in our tests, it told rightly whether a magnet has a net moment or is an antiferromagnet in 82 of 96, made strong magnets' net moments 14% too large on average, and gave moments to 13 of 22 that have no magnetic order. Its competing phases and elements may have used any of our builds. Put on one zero, their energies agreed within 0.13 meV per atom in nine of ten, but about one magnetic run in fifty ended in another state."}, "notes": ["The moments are spins alone, and a site's is that within a sphere whose radius is about 0.4 of its atom's shortest bond.", "A label such as Fe1 counts that element's sites, in the structure's order.", "Moments that are too large can reverse the polarisation's sign, as they do in iron.", "r²SCAN puts the magnetic metals Cr, Fe and Co too low in energy beside many of their compounds, so one that has been made can seem unstable, most of all where that element is among its competing phases.", "In our tests r²SCAN made most magnetic metals' net moments too large, a few by over half. A weak moment can be several times too large, and even a large one may not be real."], "caution": "Some of these results are doubtful; see the notes after them.", "structure": {"cell": {"a": 9.019, "b": 2.828, "c": 6.348, "beta": 98.36}, "sites": [["Fe", "4i", 0.2889, 0, 0.8557], ["Fe", "4i", 0.4309, 0, 0.2869], ["Co", "2a", 0, 0, 0], ["Co", "4i", 0.1431, 0, 0.4296]], "relaxed_in": "r²SCAN", "starting_structure": "a calculated one from the Alexandria database"}, "values": {"magnetic_order": "ferromagnetic", "kind_of_order_is_decided_in_this_method": true, "net_moment_μB_per_formula_unit": 16.87, "magnetisation_T": 2.45, "site_moments_μB": {"Fe1": 2.93, "Fe2": 2.98, "Co1": 1.96, "Co2": 1.99}, "spin_polarisation_at_fermi_level_percent": -32, "list_of_orders": [{"order": "parallel spins", "energy_meV_per_magnetic_atom": 0}, {"order": "spins opposed in none of the Co1–Fe1 pairs at 2.44 Å, none of the Co2–Fe1 pairs at 2.44 Å, half of the Co2–Fe2 pairs at 2.45 Å and all of the Co2–Co2 pairs at 2.45 Å", "energy_meV_per_magnetic_atom": 186}, {"order": "spins opposed in none of the Co1–Fe1 pairs at 2.44 Å, none of the Co2–Fe1 pairs at 2.44 Å, none of the Co2–Fe2 pairs at 2.45 Å and all of the Co2–Co2 pairs at 2.45 Å", "energy_meV_per_magnetic_atom": 244}, {"order": "spins opposed in all of the Co1–Fe1 pairs at 2.44 Å, all of the Co2–Fe1 pairs at 2.44 Å, none of the Co2–Fe2 pairs at 2.45 Å and none of the Co2–Co2 pairs at 2.45 Å", "energy_meV_per_magnetic_atom": 369}]}, "ground_state": {"method": "r²SCAN", "program": "dft", "energy_above_hull_meV_per_atom": 36}, "notes_on_the_results": {"notes": ["By their coarse meshes of k-points, the list's energies can be several meV off.", "The polarisation is averaged over about 0.1 eV, and is negative since it favours the minority spin.", "Another structure of this formula, one from Alexandria in space group I4/mmm, lies 29 meV per atom below the crystal.", "This is the lowest state found from 37 collinear starts. The list's distances and energies, per Fe or Co atom, are from rougher runs with fewer k-points, on the structure relaxed from parallel spins. With the two compared states relaxed and with the full k-points, the best other state lies 176 meV per Fe or Co atom higher. The list leaves out further states, from +301 up."]}}